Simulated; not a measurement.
{"formula": "Pd3Bi2Se2", "space_group": "C2/m", "property": "orbital make-up of the electronic states", "method": {"name": "r²SCAN, with Löwdin's projections of the states", "program": "our DFT code", "known_error": "In our tests on 61 crystals, our DFT code and VASP agreed within 0.05 eV on a centre and 1 point on a share nine times in ten, but another choice of orbitals often changes a share by 10 to 60% of itself, and typically moves a centre by 0.1 eV, or by 0.3 for an early metal's d and 0.7 for a metal's p."}, "notes": ["Our DFT code projects the states on free atoms' orbitals, made orthogonal by Löwdin's method, and our own script averages over energy, so counts and shares are approximate.", "A shell's centre is the mean energy of the middle 80% of its filled states, over all its element's atoms, and its marks are the means around their 10% and 90% points. Its count includes its share of the bonds, so a formally empty shell has one too.", "Energies are from the Fermi level, and states are counted down to −12 eV, or −17 for Bi 6s, Bi 6p and Se 4p. A shell may have gaps between its marks, so its centre is a mean and needn't be a level. Weight in a distant band can pull a mark far out, and the centre too.", "Densities of states are of both spins, and are converged to about 5%, except beside narrow peaks and in dips. Those at the Fermi level are averaged over about 0.1 eV, so beside a steep edge they take in its tail.", "The rest of the states lies in shells that aren't named, such as most elements' outer s, or in no orbital, as between the atoms. Most metals' empty p shells aren't projected on, so their neighbours' counts and shares take in part of that weight.", "These states are calculated without spin–orbit coupling, which would split Bi 6p and Se 4p."], "values": {"filled_shells": {"Pd 4d": {"electrons_per_atom": 9.2, "centre_eV": -3.46, "lower_mark_eV": -5.1, "upper_mark_eV": -1.8}, "Bi 6s": {"electrons_per_atom": 1.9, "centre_eV": -11.24, "lower_mark_eV": -12.1, "upper_mark_eV": -5.1}, "Bi 6p": {"electrons_per_atom": 2.9, "centre_eV": -3.48, "lower_mark_eV": -5.7, "upper_mark_eV": -0.7}, "Se 4p": {"electrons_per_atom": 4.4, "centre_eV": -3.6, "lower_mark_eV": -5.8, "upper_mark_eV": -1.2}}, "states_at_the_fermi_level_per_eV_per_atom": 0.28, "mean_states_per_eV_per_atom_in_ranges_from_the_fermi_level": {"−1.5 to 0 eV": 0.45, "−0.3 to 0 eV": 0.26, "0 to 0.3 eV": 0.32, "0 to 1.5 eV": 0.49}, "shares_at_the_fermi_level_percent": {"Bi 6p": 44, "Pd 4d": 25, "Se 4p": 23, "Bi 6s": 1, "the rest": 7}, "states_at_the_fermi_level_per_eV_per_atom_of_its_element": {"Pd 4d": 0.16, "Bi 6s": 0.014, "Bi 6p": 0.44, "Se 4p": 0.23}}, "structure": {"cell": {"a": 11.885, "b": 8.524, "c": 8.476, "beta": 133.36}, "sites": [["Pd", "4e", 0.25, 0.25, 0], ["Pd", "4g", 0, 0.2143, 0], ["Pd", "4i", 0.4702, 0, 0.6887], ["Bi", "4i", 0.2502, 0, 0.2366], ["Bi", "4i", 0.2975, 0, 0.8149], ["Se", "8j", 0.0294, 0.211, 0.3176]], "relaxed_in": "r²SCAN", "starting_structure": "a calculated one from the Materials Project"}, "ground_state": {"method": "r²SCAN", "program": "our DFT code", "energy_above_hull_meV_per_atom": 0, "magnetic_order": "none"}, "notes_on_the_results": {"notes": ["Within 1.5 eV of the Fermi level the density of states, per eV and atom and averaged over about 0.1 eV, is highest (0.90) at the lower end of that range. Within 1.5 eV of the Fermi level it is lowest (0.24) at −0.45 eV."]}, "run_times": {"this_property": ["Our DFT code, r²SCAN single point with density of states (14 atoms, 6×6×6 k-mesh, 11×11×11 k-mesh for the density of states): 77 s on 16 vCPUs (AMD EPYC)."]}}